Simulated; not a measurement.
{"material": "Pnnm Zr₂Se(100) on Pm-3m TiRe(111)", "family": "joints between two conductors", "design": {"substrate": "TiRe", "film": "Zr2Se", "fit": 1}, "method": "One abrupt interface between two stoichiometric slabs in vacuum, at 0 K, with the film strained to the substrate. Indices are on the axes of each space group's standard setting. Each crystal was relaxed beforehand in r²SCAN+rVV10 in VASP. The learned potential PET-MAD ranked its faces and endings, and with D3 chose the arrangement, and but for magnetic metals and some other magnets set the film's thinning and inner displacements and each slab's far face, which DFT holds as they are. r²SCAN+rVV10 in our DFT code (PAW, 480 eV, dipole correction) relaxed up to 6 Å on each side of the interface, and the same atoms of each slab alone, for up to three pairs of endings. The values are those of the pair with the highest work of separation less the cost of its two cuts, which is the potential's less what the bare slabs gain in DFT.", "check_against_measurements": {"summary": "The works were compared with published values for 30 pairs. The 6 pairs of solid elements, whose values rest on estimated surface energies, were 0.27 J/m² off (root mean square), but the 24 of a metal on a carbide, nitride or boride, mostly measured as liquid drops and then raised by 28% (the median by which the solid metals' calculated surface energies exceed their liquids' measured surface tensions), were 1.3 J/m² too high on average, and their differences hardly beat predicting none (1.15 against 1.26 J/m²). The work functions of 41 faces, nearly all of elements, were 0.31 eV off, and 0.11 eV too low on average. Works between other compounds, and the distance, are unchecked. About a fifth of the library was added after this comparison: most of its magnets, ordered alloys and semimetals, every crystal of over 24 atoms, and those with Pr, Nd or a noble gas.", "properties": {"work of separation": {"bar": "missed, with an error in a change of 1.18 J/m², against a bar of 0.45 and 1.44 for predicting no change", "least_change_taken_as_resolved": "1.45 J/m²"}, "contact potential": {"bar": "missed, with an error in a change of 0.41 eV, against a bar of 0.30 and 0.82 for predicting no change", "least_change_taken_as_resolved": "0.45 eV"}}}, "warnings": ["Only those faces of Zr₂Se that have small cells were tried, so it may have one of lower energy.", "Nothing tests how far the two crystals would react in time, or whether this interface could be grown. Other faces, endings or oxygen contents can give very different values."], "caution": "Some of these results are doubtful; see the notes after them.", "substrate": {"formula": "TiRe", "space_group": "Pm-3m", "lattice_lengths_A": [3.097, 3.097, 3.097], "face": "(111)", "cells_in_the_ending": 1, "outer_planes_before_relaxing": "Re, Ti at 0.9 Å, Re at 1.8 Å, Ti at 2.7 Å", "on_the_relaxed_bare_face": "each element's outermost atom lies at a depth of 0.0 Å for Re and 0.4 Å for Ti", "bare_work_function_eV": 4.37}, "film": {"formula": "Zr2Se", "space_group": "Pnnm", "lattice_lengths_A": [12.661, 15.819, 3.618], "face": "(100)", "cells_in_the_ending": 1, "outer_planes_before_relaxing": "Se, ZrSe at 0.8 Å, Zr at 1.3 Å, Zr at 1.7 Å (the cut goes through a plane of Se₂, and leaves it partly filled, with Se)", "on_the_relaxed_bare_face": "each element's outermost atom lies at a depth of 0.0 Å for Se and 0.9 Å for Zr", "note": "The lattice lengths are the unstrained crystal's, and the bare levels the strained film's.", "bare_work_function_eV": 3.93}, "fit": "2 cells of Zr₂Se(100) on 7 of TiRe(111), with [001] along [1-21], in 116.3 Å² and 170 atoms; the film is strained by +4.8% and −3.1% in the plane and −0.7% along its normal", "values": {"work_of_separation_J_per_m2": 3.07, "shortest_distance_across_A": 2.45, "contact_potential_eV": -0.45}, "standard_errors": {}, "definitions": {"work_of_separation_J_per_m2": "The energy to part the interface into two relaxed slabs, with the film still strained.", "shortest_distance_across_A": "The shortest distance between an atom of the substrate and one of the film.", "contact_potential_eV": "The film's work function less the substrate's, on the bare faces that join."}, "search": ["the learned potential PET-MAD, with D3's dispersion, relaxed 32 placings of 2 pairs of endings, and has a work of separation of 3.46 J/m² for this one", "TiRe ends, before relaxing and in one cell of its face, in Re, Ti at 0.9 Å, Re at 1.8 Å, Ti at 2.7 Å", "Zr₂Se ends, before relaxing and in one cell of its face, in Se, ZrSe at 0.8 Å, Zr at 1.3 Å, Zr at 1.7 Å (the cut goes through a plane of Se₂, and leaves it partly filled, with Se)"], "other_endings": ["in the same DFT with TiRe ending in Ti, Re at 0.9 Å, Ti at 1.8 Å, Re at 2.7 Å, which ranks 0.99 J/m² behind: contact potential +0.14 eV and work of separation 2.11 J/m², with a bare work function of 3.78 eV for TiRe and Se–Ti nearest across (its joined cell's furthest atom, of Zr, moved 0.83 Å)"], "bonding": "shortest distance across 2.45 Å (Se–Ti, the film's atom first); contacts within 1.17 times their covalent radii and 0.7 Å of both atoms' shortest: Se–Ti 4.3 per nm² at 2.45–3.02 Å, Se–Re 6.0 per nm² at 2.51–3.15 Å, Zr–Re 18.9 per nm² at 2.65–3.36 Å, Zr–Ti 9.5 per nm² at 2.93–3.75 Å", "structure": {"cell_A": [[0.0, 7.586, 0.0], [-15.329, -3.793, 0.0], [0.0, 0.0, 38.4]], "symbols": "Ti Re Ti Re Ti Re Ti Re Ti Re Ti Re Ti Re Ti Re Ti Re Ti Re Ti Re Ti Re Ti Re Ti Re Ti Re Ti Re Ti Re Ti Re Ti Re Ti Re Ti Re Ti Re Ti Re Ti Re Ti Re Ti Re Ti Re Ti Re Ti Re Ti Re Ti Re Ti Re Ti Re Ti Re Ti Re Ti Re Ti Re Ti Re Ti Re Ti Re Ti Re Ti Re Ti Re Ti Re Ti Re Ti Re Ti Re Ti Re Ti Re Se Zr Se Zr Zr Zr Se Zr Zr Zr Zr Se Zr Zr Zr Se Zr Se Se Zr Se Zr Zr Zr Se Zr Zr Zr Zr Se Zr Zr Zr Se Zr Se Se Zr Se Zr Zr Zr Se Zr Zr Zr Zr Se Zr Zr Zr Se Zr Se Se Zr Se Zr Zr Zr Se Zr Zr Zr Zr Se Zr Zr Zr Se Zr Se", "substrate_atoms": 98, "positions_from_the_learned_potential_A": [[-13.14, 2.52, 6.79], [-10.95, 1.26, 7.67], [-13.14, 0.0, 8.48], [-13.14, 2.53, 9.33], [-10.95, 1.27, 10.27], [-13.14, 0.0, 11.16], [-13.14, 2.53, 12.03], [-10.95, 1.26, 12.93], [-13.14, 0.01, 13.84], [-13.14, 2.55, 14.78], [-11.02, 1.3, 15.62], [-13.16, 0.03, 16.64], [-13.14, 2.54, 17.53], [-10.85, 1.27, 18.44], [-8.76, 2.52, 6.79], [-6.57, 1.26, 7.67], [-8.76, 0.0, 8.48], [-8.76, 2.53, 9.33], [-6.57, 1.27, 10.27], [-8.76, 0.0, 11.16], [-8.76, 2.53, 12.03], [-6.57, 1.26, 12.93], [-8.79, 0.02, 13.78], [-8.79, 2.57, 14.77], [-6.58, 1.27, 15.52], [-8.79, 0.04, 16.36], [-8.77, 2.55, 17.43], [-6.68, 1.01, 18.11], [-10.95, -1.27, 6.79], [-8.76, 5.05, 7.67], [-10.95, 3.79, 8.48], [-10.95, -1.26, 9.33], [-8.76, 5.06, 10.27], [-10.95, 3.79, 11.16], [-10.95, -1.26, 12.03], [-8.76, 5.06, 12.93], [-10.97, 3.8, 13.82], [-10.97, -1.25, 14.74], [-8.75, 5.1, 15.59], [-10.95, 3.84, 16.51], [-11.11, -1.14, 17.36], [-11.01, 4.05, 18.94], [-4.38, 2.52, 6.79], [-2.19, 1.26, 7.67], [-4.38, 0.0, 8.48], [-4.38, 2.53, 9.33], [-2.19, 1.27, 10.27], [-4.38, 0.0, 11.16], [-4.38, 2.53, 12.03], [-2.19, 1.26, 12.93], [-4.37, -0.02, 13.8], [-4.38, 2.51, 14.68], [-2.14, 1.22, 15.55], [-4.37, -0.06, 16.45], [-4.47, 2.46, 17.18], [-2.27, 1.07, 18.17], [-6.57, -1.27, 6.79], [-4.38, 5.05, 7.67], [-6.57, 3.79, 8.48], [-6.57, -1.26, 9.33], [-4.38, 5.06, 10.27], [-6.57, 3.79, 11.16], [-6.57, -1.26, 12.03], [-4.38, 5.06, 12.93], [-6.58, 3.79, 13.81], [-6.58, -1.27, 14.71], [-4.33, 5.01, 15.56], [-6.62, 3.78, 16.56], [-8.76, -1.35, 18.37], [-6.41, -1.32, 17.23], [-15.33, -1.27, 6.79], [-13.14, -2.53, 7.67], [-15.33, -3.79, 8.48], [-15.33, -1.26, 9.33], [-13.14, -2.53, 10.27], [-0.0, 0.0, 11.16], [-15.33, -1.26, 12.03], [-13.14, -2.53, 12.93], [-15.3, 3.78, 13.84], [-15.3, -1.28, 14.75], [-13.18, -2.51, 15.66], [-15.3, 3.76, 16.59], [-0.03, 2.49, 17.49], [-13.16, -2.48, 18.47], [-2.19, 6.32, 6.79], [-15.33, 1.26, 7.67], [-2.19, 3.79, 8.48], [-2.19, 6.32, 9.33], [-15.33, 1.27, 10.27], [-2.19, 3.79, 11.16], [-2.19, 6.32, 12.03], [-15.33, 1.26, 12.93], [-2.16, 3.77, 13.8], [-2.17, 6.29, 14.69], [-15.27, 1.24, 15.62], [-2.17, 3.71, 16.45], [-2.11, 6.22, 17.23], [-0.06, 4.89, 18.36], [-12.76, -1.09, 31.61], [-11.01, 0.81, 30.69], [-1.02, 2.7, 30.82], [-14.35, 0.81, 30.31], [-7.43, 0.81, 29.77], [-5.05, 2.7, 29.53], [-9.47, -1.09, 29.45], [-2.41, 4.6, 29.38], [-12.31, -1.09, 28.79], [-0.28, 2.7, 28.07], [-10.05, 0.81, 27.42], [-3.09, 2.7, 27.52], [-7.48, -1.09, 27.39], [-5.08, 4.6, 27.02], [-13.59, 0.81, 26.56], [-11.61, -1.09, 26.14], [-1.73, 4.6, 26.0], [-7.54, 0.81, 25.39], [-15.2, -1.09, 25.25], [-9.4, -1.09, 24.65], [-3.98, 4.61, 24.56], [-5.92, 2.72, 24.1], [-12.76, -1.05, 23.57], [-15.13, 0.85, 23.22], [-10.78, 0.73, 23.06], [-2.4, 2.76, 23.29], [-7.96, 0.82, 22.59], [-4.63, 4.69, 21.88], [-10.33, -1.13, 20.95], [-1.81, 4.72, 21.42], [-13.04, 0.28, 19.63], [-0.04, 2.66, 20.66], [-6.64, -0.99, 20.41], [-8.64, 0.86, 19.83], [-2.6, 3.64, 19.1], [-5.19, 4.7, 18.95], [-12.76, 2.7, 31.61], [-11.01, 4.6, 30.69], [-1.02, 6.5, 30.82], [-14.35, -2.99, 30.31], [-7.43, 4.6, 29.77], [-5.05, -1.09, 29.53], [-9.47, 2.71, 29.45], [-2.41, 0.81, 29.38], [-12.31, 2.71, 28.79], [-0.28, 6.5, 28.07], [-10.05, 4.6, 27.42], [-3.09, 6.5, 27.52], [-7.48, 2.71, 27.39], [-5.08, 0.81, 27.02], [-13.59, -2.98, 26.56], [-11.61, 2.71, 26.14], [-1.73, 0.81, 26.0], [-7.54, 4.6, 25.39], [-15.2, 2.7, 25.25], [-9.4, 2.71, 24.65], [-3.96, 0.84, 24.6], [-5.93, -1.08, 24.16], [-12.68, 2.62, 23.69], [-15.15, -3.02, 23.21], [-10.78, 4.6, 23.06], [-2.4, 6.5, 23.37], [-7.94, 4.63, 22.64], [-4.67, 0.82, 22.03], [-10.24, 2.6, 21.2], [-1.91, 0.79, 21.47], [-12.87, -3.11, 21.11], [-0.11, 7.35, 19.47], [-6.64, 2.74, 20.42], [-8.64, 4.44, 20.03], [-3.28, 6.58, 19.88], [-4.54, 1.28, 19.45]], "relaxed_positions_A": [[-13.14, 2.52, 6.79], [-10.95, 1.26, 7.67], [-13.14, 0.0, 8.48], [-13.14, 2.53, 9.33], [-10.95, 1.27, 10.27], [-13.14, 0.0, 11.16], [-13.14, 2.53, 12.03], [-10.95, 1.26, 12.93], [-13.15, 0.01, 13.85], [-13.14, 2.55, 14.77], [-11.03, 1.32, 15.64], [-13.16, 0.04, 16.65], [-13.13, 2.57, 17.52], [-10.8, 1.34, 18.47], [-8.76, 2.52, 6.79], [-6.57, 1.26, 7.67], [-8.76, 0.0, 8.48], [-8.76, 2.53, 9.33], [-6.57, 1.27, 10.27], [-8.76, 0.0, 11.16], [-8.76, 2.53, 12.03], [-6.57, 1.26, 12.93], [-8.79, 0.01, 13.77], [-8.79, 2.56, 14.75], [-6.57, 1.27, 15.52], [-8.77, 0.06, 16.42], [-8.76, 2.59, 17.41], [-6.73, 1.05, 18.09], [-10.95, -1.27, 6.79], [-8.76, 5.05, 7.67], [-10.95, 3.79, 8.48], [-10.95, -1.26, 9.33], [-8.76, 5.06, 10.27], [-10.95, 3.79, 11.16], [-10.95, -1.26, 12.03], [-8.76, 5.06, 12.93], [-10.97, 3.81, 13.82], [-10.97, -1.24, 14.74], [-8.76, 5.09, 15.59], [-10.95, 3.86, 16.54], [-11.09, -1.14, 17.38], [-11.0, 4.0, 18.99], [-4.38, 2.52, 6.79], [-2.19, 1.26, 7.67], [-4.38, 0.0, 8.48], [-4.38, 2.53, 9.33], [-2.19, 1.27, 10.27], [-4.38, 0.0, 11.16], [-4.38, 2.53, 12.03], [-2.19, 1.26, 12.93], [-4.37, -0.03, 13.8], [-4.38, 2.5, 14.71], [-2.15, 1.23, 15.59], [-4.38, -0.05, 16.49], [-4.48, 2.5, 17.26], [-2.31, 0.97, 18.18], [-6.57, -1.27, 6.79], [-4.38, 5.05, 7.67], [-6.57, 3.79, 8.48], [-6.57, -1.26, 9.33], [-4.38, 5.06, 10.27], [-6.57, 3.79, 11.16], [-6.57, -1.26, 12.03], [-4.38, 5.06, 12.93], [-6.57, 3.8, 13.81], [-6.58, -1.26, 14.7], [-4.32, 5.0, 15.56], [-6.61, 3.79, 16.53], [-8.7, -1.37, 18.37], [-6.38, -1.38, 17.23], [-15.33, -1.27, 6.79], [-13.14, -2.53, 7.67], [-15.33, -3.79, 8.48], [-15.33, -1.26, 9.33], [-13.14, -2.53, 10.27], [0.0, 0.0, 11.16], [-15.33, -1.26, 12.03], [-13.14, -2.53, 12.93], [-15.31, 3.78, 13.85], [-15.31, -1.27, 14.76], [-13.17, -2.51, 15.68], [-15.31, 3.76, 16.64], [-0.03, 2.5, 17.53], [-13.15, -2.49, 18.5], [-2.19, 6.32, 6.79], [-15.33, 1.26, 7.67], [-2.19, 3.79, 8.48], [-2.19, 6.32, 9.33], [-15.33, 1.27, 10.27], [-2.19, 3.79, 11.16], [-2.19, 6.32, 12.03], [-15.33, 1.26, 12.93], [-2.15, 3.77, 13.82], [-2.16, 6.29, 14.72], [-15.29, 1.24, 15.67], [-2.19, 3.69, 16.55], [-2.13, 6.16, 17.31], [-0.06, 4.88, 18.44], [-12.69, -1.04, 31.7], [-10.94, 0.85, 30.78], [-0.96, 2.75, 30.91], [-14.29, 0.85, 30.4], [-7.37, 0.86, 29.86], [-4.98, 2.75, 29.61], [-9.4, -1.04, 29.54], [-2.35, 4.65, 29.46], [-12.25, -1.04, 28.87], [-0.22, 2.75, 28.16], [-9.99, 0.86, 27.51], [-3.03, 2.75, 27.61], [-7.42, -1.04, 27.47], [-5.02, 4.65, 27.11], [-13.52, 0.86, 26.64], [-11.55, -1.04, 26.23], [-1.66, 4.65, 26.08], [-7.48, 0.86, 25.47], [-15.14, -1.04, 25.34], [-9.33, -1.04, 24.73], [-3.92, 4.65, 24.64], [-5.84, 2.77, 24.21], [-12.7, -1.01, 23.67], [-15.03, 0.89, 23.33], [-10.7, 0.78, 23.16], [-2.29, 2.79, 23.36], [-7.9, 0.84, 22.66], [-4.53, 4.7, 21.95], [-10.22, -1.11, 21.03], [-1.65, 4.77, 21.49], [-12.96, 0.31, 19.61], [0.1, 2.72, 20.72], [-6.57, -0.94, 20.44], [-8.6, 0.88, 19.89], [-2.62, 3.4, 19.35], [-5.04, 4.73, 19.09], [-12.69, 2.75, 31.7], [-10.94, 4.65, 30.78], [-0.96, 6.54, 30.91], [-14.29, -2.94, 30.4], [-7.37, 4.65, 29.86], [-4.98, -1.04, 29.61], [-9.4, 2.75, 29.54], [-2.35, 0.85, 29.46], [-12.25, 2.75, 28.87], [-0.22, 6.54, 28.16], [-9.99, 4.65, 27.51], [-3.03, 6.54, 27.61], [-7.42, 2.75, 27.47], [-5.02, 0.86, 27.11], [-13.52, -2.94, 26.64], [-11.55, 2.75, 26.23], [-1.66, 0.86, 26.08], [-7.48, 4.65, 25.47], [-15.14, 2.75, 25.34], [-9.33, 2.75, 24.73], [-3.91, 0.88, 24.67], [-5.87, -1.03, 24.25], [-12.62, 2.72, 23.76], [-15.06, -2.95, 23.32], [-10.69, 4.65, 23.16], [-2.29, 6.54, 23.44], [-7.9, 4.68, 22.71], [-4.53, 0.92, 22.05], [-10.18, 2.65, 21.28], [-1.77, 0.84, 21.52], [-12.79, -3.0, 21.17], [-0.03, 7.34, 19.52], [-6.53, 2.76, 20.42], [-8.58, 4.48, 20.1], [-3.14, 6.54, 20.03], [-4.62, 1.09, 19.44]], "largest_force_eV_per_A": 0.067}, "notes_on_the_results": {"warnings": ["The joined cell has rearranged, moving an atom of Re in TiRe by 2.6 Å and an atom of Zr in Zr₂Se by 1.7 Å, and another search could end elsewhere.", "The crystals have begun to react or mix, and the values include that. These atoms have lost at least half of their shortest bonds to their own crystal, and are bonded to the other: 1 Zr of Zr₂Se (from Zr to Re).", "Alone, the slab of TiRe has rearranged, moving an atom of Re by 2.7 Å, much as in the joined cell. Its bare levels are that slab's, and the work is measured against it."]}, "run_times": ["structure search with the learned potential PET-MAD and D3 (170 atoms): 288 s on 16 vCPUs (Intel Xeon).", "r²SCAN+rVV10 relaxation of a slab in our DFT code, 5 runs (72 to 170 atoms): 138 to 3,021 s each on 16 vCPUs (Intel Xeon).", "r²SCAN+rVV10 single point of a slab in our DFT code, 5 runs (72 to 170 atoms): 69 to 936 s each on 16 vCPUs (Intel Xeon)."]}